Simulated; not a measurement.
{"material": "amorphous Ge₇₃Si₁₁Zn₁₀Ti₆ oxide", "family": "optical oxide films and glasses", "design": {"base": "Ge", "second": "Ti", "second_percent": 6, "third": "Si", "third_percent": 11, "fourth": "Zn", "fourth_percent": 10}, "nominal_atomic_percent": {"Ge": 25.17, "O": 65.52, "Si": 3.79, "Ti": 2.07, "Zn": 3.45}, "method": "One cell of this glass, which learned potentials quenched from the melt and DFT then relaxed. One cell's values scatter about the glass's. Springs kept the hot anions from pairing. So fast a quench leaves more disorder than a real glass has, and the composition may really crystallise or unmix. VASP then calculated the cells in r²SCAN+rVV10 at one k-point, without spin. A cell counts as relaxed if no force is over 0.15 eV/Å. A learned potential proposes how the ions follow a strain or a field, and directions in which it slides are pinned. That can leave one cell's modulus a fifth too high. The moduli are Voigt's averages, an upper bound. Neighbours are counted within 1.32 times the cation's usual distance to its three nearest anions, and their means are over the cations. The mean bond length averages each kind of bond's median. The formation energy is from the elements' crystals and molecules, whose runs had their own cutoff and k-meshes, with no correction. The electrons' responses are plain r²SCAN's. The spectrum is of independent electrons on a finer mesh, with the empty bands raised by HSE06's shift. Tauc's line is fitted where α is 30,000 to 200,000 per cm, and no gap is given where it ends well below the cells' lowest transitions. The index is at 633 nm, from ε∞ in a finite field, with that spectrum's dispersion.", "check_against_measurements": {"summary": "Against measurements on dense films and bulk glasses of oxides and oxynitrides, this method's mean error, and its root-mean-square error in a change, were: density 1% low and 5% (45 cases); Young's modulus 18% low and 21% (29 cases); index 1% high and 3% (34 cases); dielectric constant κ 3% low and 37% (76 cases); Tauc gap 13% low and 23% (31 cases, and 1 with no value). Over amorphous materials of all sorts, they were 1% high and 2% for 50 bond lengths, and 1% high and 13% for 53 coordination numbers. No formation energy or thermal conductivity was compared.", "properties": {"density": {"bar": "met", "least_change_taken_as_resolved": "12%"}, "Young's modulus": {"bar": "missed, with an error in a change of 21% (23% among films), against a bar of 11% and 64% for predicting no change", "least_change_taken_as_resolved": "26%"}, "refractive index": {"bar": "missed, with an error in a change of 4.1% among films, against a bar of 3.5% and 19% for predicting no change", "least_change_taken_as_resolved": "7%"}, "dielectric constant κ": {"bar": "missed, with an error in a change of 37% (45% among films), against a bar of 15% and 90% for predicting no change", "least_change_taken_as_resolved": "57%"}, "Tauc gap": {"bar": "missed, with an error in a change of 23%, against a bar of 9% and 39% for predicting no change", "least_change_taken_as_resolved": "26%"}, "mean bond length": {"bar": "missed, with an error in a change of 2.7% among films, against a bar of 2% and 22% for predicting no change", "least_change_taken_as_resolved": "4%"}, "mean coordination number": {"bar": "missed, with an error in a change of 13% (15% among films), against a bar of 10% and 69% for predicting no change", "least_change_taken_as_resolved": "17%"}}}, "atoms_in_the_cell": {"Ge": 25, "O": 65, "Si": 4, "Ti": 2, "Zn": 3}, "density_g_per_cm3": 3.793, "youngs_modulus_gpa": 50.099, "mean_coordination": 4.088, "mean_bond_length_angstrom": 1.762, "formation_energy_ev_per_atom": -1.95, "static_dielectric_constant": 6.751, "refractive_index": 1.698, "tauc_gap_ev": 4.661, "bulk_modulus_gpa": 29.454, "shear_modulus_gpa": 20.591, "electronic_dielectric_constant": 2.819, "hse06_gap_between_levels_at_gamma_ev": 4.386, "failures": [], "structure_from_the_learned_potential": {"cubic_cell_side_angstrom": 11.356, "positions_angstrom": {"Ge": [[5.487, 6.202, 5.111], [6.312, 4.369, 1.006], [0.135, 4.406, 0.972], [5.662, 3.044, 5.103], [8.524, 0.134, 10.986], [8.959, 2.566, 1.512], [0.027, 10.423, 0.42], [1.095, 7.684, 8.191], [8.541, 5.921, 5.93], [3.367, 6.972, 0.673], [6.162, 7.131, 2.255], [4.689, 0.566, 3.284], [10.389, 1.737, 4.264], [2.728, 9.397, 10.304], [1.116, 2.374, 7.835], [9.917, 9.037, 3.107], [7.228, 10.55, 8.088], [2.292, 6.434, 5.638], [9.543, 3.737, 8.335], [6.662, 7.54, 7.877], [0.716, 9.204, 5.454], [1.883, 0.768, 4.853], [1.369, 3.677, 3.871], [4.77, 0.385, 9.587], [1.287, 1.819, 10.838]], "O": [[4.008, 1.005, 1.746], [1.52, 7.772, 4.81], [3.466, 0.018, 4.362], [5.652, 10.381, 9.013], [3.385, 5.84, 10.664], [2.132, 7.148, 1.81], [5.313, 1.464, 10.865], [7.191, 2.918, 5.914], [4.017, 6.711, 5.859], [11.044, 3.382, 4.318], [9.153, 5.056, 7.253], [8.946, 9.866, 7.954], [5.336, 6.957, 8.8], [8.406, 5.205, 4.423], [2.49, 8.485, 8.817], [6.283, 5.082, 10.781], [11.257, 6.002, 0.311], [9.299, 1.651, 0.078], [9.278, 1.591, 2.901], [0.948, 1.266, 9.215], [2.071, 4.942, 4.838], [11.196, 9.505, 1.927], [9.996, 7.345, 2.623], [5.69, 1.891, 3.829], [2.412, 2.31, 3.951], [8.208, 7.338, 8.687], [2.553, 3.311, 8.14], [6.608, 9.076, 7.13], [7.379, 11.05, 0.884], [3.83, 8.536, 11.33], [4.322, 2.982, 6.196], [6.726, 8.575, 1.512], [4.756, 6.39, 1.59], [9.284, 4.387, 9.904], [9.846, 4.119, 1.675], [9.399, 1.387, 5.641], [4.77, 3.549, 1.167], [0.321, 3.261, 11.056], [3.222, 11.042, 10.131], [9.846, 10.317, 10.981], [7.302, 3.027, 1.474], [1.095, 9.304, 10.964], [10.554, 9.45, 4.649], [5.833, 10.607, 2.998], [2.889, 2.384, 11.153], [10.935, 7.397, 9.052], [7.186, 0.424, 6.823], [7.189, 5.709, 1.9], [4.935, 4.066, 8.546], [0.323, 0.618, 3.934], [1.676, 10.553, 5.787], [8.414, 9.872, 3.031], [1.333, 4.305, 2.213], [5.507, 4.643, 4.364], [0.778, 0.611, 0.653], [6.731, 6.31, 6.442], [11.227, 3.565, 7.905], [8.649, 2.31, 7.976], [9.193, 7.529, 6.115], [6.054, 7.397, 3.971], [4.432, 1.411, 8.228], [7.783, 0.268, 9.472], [1.65, 6.317, 7.276], [0.154, 8.738, 7.096], [1.245, 1.702, 6.266]], "Si": [[4.077, 2.918, 7.795], [7.069, 10.069, 2.122], [8.105, 1.728, 6.563], [4.27, 2.1, 0.599]], "Ti": [[4.892, 5.451, 9.696], [9.571, 8.256, 7.766]], "Zn": [[0.344, 7.468, 1.546], [10.204, 5.958, 10.04], [9.045, 5.66, 2.74]]}}, "structure_relaxed_by_dft": {"cubic_cell_side_angstrom": 11.259, "positions_angstrom": {"Ge": [[5.479, 6.178, 5.079], [6.258, 4.331, 1.026], [0.074, 4.42, 0.777], [5.597, 3.043, 5.057], [8.447, 0.07, 10.877], [8.888, 2.513, 1.417], [0.027, 10.302, 0.439], [1.085, 7.531, 8.156], [8.495, 5.736, 5.968], [3.344, 6.856, 0.763], [6.192, 7.061, 2.252], [4.66, 0.543, 3.248], [10.31, 1.791, 4.179], [2.738, 9.243, 10.254], [1.073, 2.433, 7.741], [9.851, 8.944, 3.175], [7.161, 10.425, 7.942], [2.284, 6.451, 5.52], [9.396, 3.634, 8.442], [6.669, 7.403, 7.889], [0.752, 9.263, 5.484], [1.886, 0.869, 4.795], [1.393, 3.721, 3.664], [4.691, 0.359, 9.418], [1.266, 1.786, 10.674]], "O": [[4.016, 0.935, 1.682], [1.597, 7.885, 4.781], [3.42, 0.03, 4.332], [5.515, 10.258, 8.752], [3.338, 5.736, 10.644], [2.093, 7.052, 1.882], [5.279, 1.435, 10.687], [7.081, 2.936, 5.961], [4.007, 6.696, 5.814], [10.968, 3.441, 4.143], [8.844, 4.977, 7.448], [8.938, 9.851, 7.827], [5.291, 6.913, 8.785], [8.432, 4.982, 4.47], [2.515, 8.253, 8.808], [6.246, 5.089, 10.716], [10.998, 6.036, 0.214], [9.262, 1.59, 11.245], [9.204, 1.551, 2.825], [0.938, 1.223, 9.043], [2.066, 5.06, 4.555], [11.106, 9.427, 1.971], [9.934, 7.251, 2.701], [5.669, 1.864, 3.804], [2.439, 2.352, 3.8], [8.217, 7.31, 8.757], [2.498, 3.379, 8.118], [6.681, 8.891, 7.032], [7.348, 11.0, 0.942], [3.839, 8.423, 0.063], [4.217, 3.057, 6.113], [6.729, 8.491, 1.456], [4.752, 6.286, 1.68], [9.12, 4.286, 10.012], [9.765, 4.06, 1.611], [9.34, 1.507, 5.59], [4.713, 3.502, 1.137], [0.303, 3.245, 10.792], [3.172, 10.903, 10.037], [9.749, 10.129, 10.89], [7.219, 2.935, 1.386], [1.093, 9.156, 10.912], [10.453, 9.415, 4.721], [5.769, 10.455, 3.005], [2.864, 2.342, 11.013], [10.797, 7.286, 8.95], [7.127, 0.399, 6.684], [7.204, 5.626, 1.916], [4.939, 4.008, 8.491], [0.337, 0.649, 3.875], [1.617, 10.66, 5.887], [8.335, 9.756, 3.086], [1.327, 4.265, 1.978], [5.507, 4.633, 4.286], [0.748, 0.61, 0.621], [6.692, 6.194, 6.441], [11.041, 3.576, 7.854], [8.554, 2.192, 7.994], [9.184, 7.344, 6.101], [6.141, 7.36, 3.972], [4.282, 1.396, 8.082], [7.61, 0.144, 9.413], [1.59, 6.219, 7.127], [0.213, 8.708, 7.11], [1.259, 1.942, 6.108]], "Si": [[4.001, 2.939, 7.718], [7.029, 9.969, 2.136], [8.032, 1.731, 6.525], [4.247, 2.049, 0.547]], "Ti": [[4.83, 5.386, 9.648], [9.554, 8.237, 7.66]], "Zn": [[0.321, 7.396, 1.504], [9.657, 6.072, 9.931], [9.058, 5.532, 2.805]]}}, "run_times": ["melt and quench on the learned potential PET-MAD-S 1.6 (with VASP's single points, to correct its pressure), 6 runs (98 to 101 atoms): 6,044 to 10,186 s each on 4 vCPUs (AMD EPYC).", "r²SCAN+rVV10 relaxation in VASP, 6 runs (98 to 101 atoms): 1,081 to 2,804 s each on 16 vCPUs (AMD EPYC, Intel Xeon).", "r²SCAN response to a field in VASP, 4 runs (98 to 101 atoms): 2,282 to 3,815 s each on 16 vCPUs (AMD EPYC, Intel Xeon).", "r²SCAN response to a field in VASP (again, by damped steps, as the Born charges had missed their sum rule), 2 runs (98 to 99 atoms): 1,958 to 4,912 s each on 16 vCPUs (AMD EPYC, Intel Xeon).", "r²SCAN+rVV10 force constants in VASP, 4 runs (98 to 101 atoms): 957 to 1,705 s each on 16 vCPUs (AMD EPYC, Intel Xeon).", "r²SCAN+rVV10 elastic constants in VASP, 6 runs (98 to 101 atoms): 1,988 to 3,725 s each on 16 vCPUs (AMD EPYC, Intel Xeon).", "HSE06 levels in VASP, 4 runs (98 to 101 atoms): 295 to 462 s each on 16 vCPUs (AMD EPYC).", "r²SCAN optical spectrum in VASP, 4 runs (98 to 101 atoms): 632 to 1,523 s each on 16 vCPUs (AMD EPYC, Intel Xeon)."]}